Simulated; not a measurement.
{"formula": "BaGe3", "space_group": "P6_3/mmc", "property": "optical response and colour of a metal", "method": {"name": "r²SCAN", "program": "dft", "known_error": "In our tests on 21 metals, its reflectance near 633 nm missed the measured one by 4 percentage points in the median, but by 19 to 28 in copper, TiN and AuAl₂, and in an earlier test by 38 in VN."}, "notes": ["The spectrum is that of independent particles, without local fields or spin–orbit coupling. The free electrons' damping isn't calculated, but taken as 0.1 eV. The transitions between bands are smeared by 0.1 eV, and their lifetimes, which would smooth peaks and dips, are left out.", "The lowest plasmon is taken as the first energy at which ε₁ rises through zero with an ε₂ under 2, or under 5 if that zero is sharp. The strongest peak of energy loss can lie far higher. Over 8 eV ε₁ often grazes zero, so the plasmon can be many eV wide, and another zero could have counted. Its energy hasn't been tested against measurement."], "caution": "Some of these results are doubtful; see the notes after them.", "structure": {"cell": {"a": 6.851, "c": 5.129}, "sites": [["Ba", "2c", "1/3", "2/3", 0.25], ["Ge", "6h", 0.8746, 0.7492, 0.25]], "relaxed_in": "r²SCAN", "starting_structure": "a calculated one from the Materials Project"}, "values": {"unscreened_plasma_energy_of_free_electrons_eV": 5.64, "least_unscreened_plasma_energy_over_polarisations_eV": 2.53, "polarisation_of_plasmon_and_onset": "along c", "lowest_plasmon_eV": 11.56, "interband_onset_eV": null, "reflectance_percent": {"450 nm": 54, "550 nm": 53, "633 nm": 52, "650 nm": 52}, "permittivity_at_633_nm": {"ε1": 5.5, "ε2": 8.1}, "interband_ε2": {"0.5 eV": 11, "0.75 eV": 8.9, "1 eV": 8.9, "1.25 eV": 9.3, "1.5 eV": 6.9, "2 eV": 8.0, "3 eV": 17, "5 eV": 7.1}, "colour_CIELAB": {"L*": 78, "a*": -1, "b*": -1, "C*": 1}, "sunlight_absorbed_by_an_opaque_piece_percent": 47, "daylight_through_a_10_nm_film_percent": 26, "width_of_hyperbolic_range_eV": 1.47, "absorption_of_a_small_sphere_in_water_um2_per_um3": {"400 to 700 nm": 9.9, "700 to 1350 nm": 3.2}, "mean_interband_ε2_from_800_to_2500_nm": 8.9}, "ground_state": {"method": "r²SCAN", "program": "dft", "energy_above_hull_meV_per_atom": 83, "magnetic_order": "none"}, "notes_on_the_results": {"notes": ["A reflectance is a flat surface's at normal incidence, and the colour is that of its mirror reflection in daylight. They and ε are means over polarisations. The film is free-standing, and the sunlight is AM1.5G. The sphere is far smaller than the wavelength, and a value for a range is a mean over photon energy.", "The crystal is so anisotropic that the film is calculated from the whole tensor of ε, and not from its mean. The film's value is the daylight that passes through flat grains which are much wider than the wavelength, averaged over all their orientations, for unpolarised light that falls face on. A single crystal 10 nm thick would pass 21 to 31%, depending on its orientation. A film whose grains are far smaller than its thickness would pass 28%, by Bruggeman's effective medium. We haven't tested either model of the grains against a measured film, and grains of a size between them can give a value outside both.", "The free electrons' plasma energy is 5.64 eV (2.5 across c and 9.1 along c). The plasmon is given for light polarised along c, where the crystal conducts best. With the transitions between bands, the lowest plasmon lies at 11.56 eV, where that polarisation's ε₁ rises through zero and ε₂, with the free electrons' part, is 0.42.", "Up to 8 eV, the mean ε₂ of the transitions between bands has a local peak of 18 at 2.9 eV. For light polarised along c, the ε₂ of the transitions between bands is already over 1 at 0.3 eV, the lowest energy that is looked at, so no onset is given. A clear window, in which it stays under 1 just above the plasmon, is looked for only where the plasmon lies under 5 eV.", "At 633 nm, by axis, ε is 17 + 6.5i across c and −17 + 11i along c. Depending on the polarisation, it reflects 39% across c and 78% along c, a contrast of 39 points.", "The absorption of a small sphere of it in water has no strong, clear peak between 0.5 and 5 eV, but rises to 84 μm² per μm³ by 5 eV. The sphere's plasmon needs ε₁ near −3.5 and a small ε₂.", "From 1.09 eV to 2.56 eV the crystal is hyperbolic: ε₁ is negative for one polarisation and positive for another, and in both larger in size than ε₂. The loss matters least at 1.56 eV, where ε is 12 + 4.1i across c and −31 + 13i along c. Its lower end is set by the positive ε₁, and just beyond it ε is 7.1 + 7.2i across c. Its upper end is set by the negative ε₁, and just beyond it ε is −9.1 + 9.1i along c.", "Its free electrons move almost only along one direction. Such a metal often opens a gap by a Peierls distortion, which needs a larger cell or less symmetry than the relaxation allows.", "The remaining notes are on the crystal's structure and ground state.", "Learned potentials relaxed some other structures of this formula and put them higher, and DFT didn't calculate them, so one may still be lower."]}, "run_times": {"this_property": ["r²SCAN single point with independent-particle optics (8 atoms, 441 k-points, 68 empty bands): 23 min on 4 vCPUs (Intel Xeon 6975P-C)."]}}